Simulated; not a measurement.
{"fragment": "AlI3", "formula": "AlI3", "face": "NiAl(110)", "about": "Part of a network of reactions for the thermal atomic layer deposition of NiAl on itself. The slab was cut from the crystal at rev-vdW-DF2's lattice (a = 2.881 Å), and is 6.2 Å thick, with its lowest 50% of atoms held and Al and Ni outermost. In rev-vdW-DF2 it had the lowest surface energy of 8 endings of 5 low-index faces that aren't polar, each in its smallest cell, at chemical potentials midway between those of the film's equilibria with its two neighbouring solids. In rev-vdW-DF2's tests of this slab with Cl, CO and an adatom, a finer k-mesh than the energies' moved an energy of adsorption by up to 0.02 eV (1.2%), a wider cell (where the site was the same) by 0.01 eV (1.1%), and more held layers by 0.04 eV (2.9%), where the percentages are of those energies' mean size.", "method": "Plane-wave PAW DFT. rev-vdW-DF2 made the structures and vibrations, from starts that learned potentials proposed, and r²SCAN+rVV10, optB88-vdW and RPBE are single points on those structures. optB88-vdW is close kin to rev-vdW-DF2, so their agreement shows little, and RPBE has no dispersion, so it binds large fragments too weakly. A star marks what is adsorbed. Each fragment is alone in its cell on a clean face, where a film that grows is crowded and rough. Energies are electronic, with no zero-point energy unless they say so. The slab is Al32Ni32, with its lowest 32 atoms held, in a cell of 0.94 nm² by 22.5 Å, with a dipole correction. Its k-mesh is 2×2 shifted for structures and 3×3 for energies, which are extrapolated from a Gaussian smearing of 0.2 eV. Each energy had a search for lower electronic states. rev-vdW-DF2's also tested for a magnet, and the other methods have spin only where it found one. Free molecules and solids were relaxed in rev-vdW-DF2 too, in cells and meshes of their own, and each method has one cutoff for them and the slab. Atoms count as bonded within 1.22 times the sum of their covalent radii plus 0.1 Å, and hollows of different stacking aren't told apart. Wavenumbers are with the slab held still, so by the reduced mass the stretch of a bond to one of its atoms is too low, by up to about half where that atom is much the lighter.", "search": "The learned potential PET-MAD relaxed 112 starts, which were made by bringing the free molecule down onto the face, and as that could put its centre on the slab, 48 more that were docked. It then tried 64 changes to the lowest. Another learned potential relaxed 144 more starts. DFT relaxed 5 of the proposed structures.", "known_errors": ["Against 9 binding energies of H, O and small molecules on Ru, Rh and Ir, derived from measurements, the mean absolute error was 0.33 eV (29% of the mean size) in rev-vdW-DF2, 0.49 (43%) in r²SCAN+rVV10, 0.33 (29%) in optB88-vdW and 0.29 (25%) in RPBE. In rev-vdW-DF2, all of them were too strong. RPBE's error is mostly that of NH₃ and two alkanes, which it binds too weakly or not at all. In rev-vdW-DF2, 7 differences between them of over 0.2 eV (0.61 on average) were 25% off, and 100% had the right sign. So rev-vdW-DF2 missed our pass mark (0.2 eV and 25%, with differences under 50% off and 85% right in sign). Trends between faces are barely tested. No measured case had a halogen, a precursor or a large ligand, or was on Mo or a compound.", "In all 26 whole reactions that were checked against tabulated enthalpies (of metal halides, carbonyls and RuO₄), all four methods put the way from the gaseous precursor to the film too far uphill, by a mean 1.6 to 1.9 eV a molecule (47% to 57% of the mean size). Their spread doesn't show this error, and how it's shared among the steps is unknown.", "A random 75 early fragments were searched again, about three times as hard and from another seed. In rev-vdW-DF2 that found a state over 0.1 eV lower (3% of a mean formation energy) in 6 of them, by at most 0.8 eV. The larger ones among them had had about 50 to 65 starts on PET-MAD, where later ones have 112."], "first_starts_that_became_something_else_on_PET-MAD": {"AlI2* + I*": 26, "AlI* + 2 I*": 9}, "adsorption_energy_eV": {"reaction": "AlI3(g) → AlI3*", "rev-vdW-DF2": -2.06, "r²SCAN+rVV10": -2.22, "optB88-vdW": -2.06, "RPBE": -0.83, "range": "1.39 eV, 78% of their mean size (0.16 eV without RPBE)", "signs": "agree"}, "formation_energy_eV": {"reaction": "Al(solid) + 3 HI(g) → AlI3* + 1.5 H2(g)", "rev-vdW-DF2": -4.77, "r²SCAN+rVV10": -5.06, "optB88-vdW": -5.01, "RPBE": -3.51, "range": "1.55 eV, 34% of their mean size (0.29 eV without RPBE)", "signs": "agree"}, "desorption": {"about": "Whole, by detailed balance with an ideal gas, assuming that every collision sticks with no barrier, on 15 sites a nm². It may react sooner. The adsorbate's atoms vibrate harmonically on a rigid slab, with imaginary modes and those under 50 cm⁻¹ raised to that, which understates the entropy of what is loosely bound.", "°C": [200, 300, 400], "rev-vdW-DF2_zero_point_change_on_adsorbing_eV": 0.01, "free_energy_of_adsorption_at_10_Pa_eV": {"rev-vdW-DF2": [-0.73, -0.47, -0.21], "r²SCAN+rVV10": [-0.89, -0.63, -0.37], "optB88-vdW": [-0.74, -0.47, -0.22], "RPBE": [0.49, 0.75, 1.01]}, "log10_rate_constant_per_s": {"rev-vdW-DF2": [-4.2, -0.6, 1.9], "r²SCAN+rVV10": [-5.9, -2.0, 0.7], "optB88-vdW": [-4.2, -0.6, 1.9], "RPBE": [8.8, 10.2, 11.1], "range": [14.7, 12.2, 10.4], "range_without_RPBE": [1.7, 1.4, 1.2]}}, "in_rev-vdW-DF2": {"bonded": "Al to 2 Al and 1 Ni; I to 1 Al (×2); I to 1 Ni", "bonds_to_the_slab_Å": {"Al1–Ni(s)": [2.3], "Al1–Al(s)": [3.16, 3.16], "I2–Al(s)": [3.08], "I3–Al(s)": [3.08], "I4–Ni(s)": [2.81]}, "own_bonds_Å": {"Al1–I2": 2.61, "Al1–I3": 2.61, "Al1–I4": 2.69}, "bader_charge_e": 0.01, "bader_charges_e": {"Al1": 1.9, "I2": -0.67, "I3": -0.67, "I4": -0.55}, "work_function_eV": {"clean": 4.89, "with_it": 4.97}, "d_band_centre_of_the_bonded_atoms_when_clean_eV": -1.53, "largest_move_of_a_slab_atom_Å": 0.13, "wavenumbers_cm-1": "16 20 22 39 44 57 59 64 108 240 289 314", "poses_and_their_eV_above_it_on_the_structures_mesh": [["Al to 2 Al and 1 Ni; I to 1 Al (×2); I to 1 Ni", 0.0], ["Al to 2 Al and 1 Ni; I to 1 Ni; I to 1 Al (×2)", 0.0], ["Al to 1 Al and 1 Ni; I to 1 Al and 1 Ni; I to 1 Ni", 0.09], ["Al to 1 Al and 1 Ni; I to 1 Ni; I to 1 Al and 1 Ni", 0.09]], "structure_Å": "Al1 0.00 0.00 2.07; I2 -1.08 2.12 3.16; I3 2.35 -0.33 3.16; I4 -1.51 -2.13 2.74; Al(s) -0.88 2.31 0.10; Al(s) 2.47 -0.07 0.10; Ni(s) -0.01 -0.02 -0.23; Ni(s) -1.71 -2.42 -0.05"}, "run_times": ["a search for a fragment's poses with the learned potential PET-MAD (68 atoms): 404 s on 16 vCPUs (AMD EPYC).", "relaxations with a learned potential, and not DFT (68 atoms): 22 s on one shared H100.", "rev-vdW-DF2 relaxation of a slab, 6 runs (64 to 68 atoms): 23 to 73 s each on 16 vCPUs (AMD EPYC).", "rev-vdW-DF2 single point on a slab, with a search for lower electronic states, 4 runs (64 to 68 atoms): 11 to 234 s each on 16 vCPUs (AMD EPYC).", "r²SCAN+rVV10 single point on a slab, with a search for lower electronic states, 2 runs (64 to 68 atoms): 71 to 121 s each on 16 vCPUs (AMD EPYC).", "optB88-vdW single point on a slab, with a search for lower electronic states, 2 runs (64 to 68 atoms): 18 to 40 s each on 16 vCPUs (AMD EPYC).", "RPBE single point on a slab, with a search for lower electronic states, 2 runs (64 to 68 atoms): 17 to 22 s each on 16 vCPUs (AMD EPYC).", "rev-vdW-DF2 force constants of an adsorbate by finite differences in the DFT code (68 atoms): 260 s on 16 vCPUs (AMD EPYC)."]}